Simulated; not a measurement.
{"formula": "Na4OBr2", "space_group": "I4/mmm", "property": "lattice thermal conductivity", "of": {"temperature_K": 300}, "method": {"name": "the phonons' Boltzmann equation with three-phonon, four-phonon and isotope scattering, and wave-like tunnelling between branches, on forces from r²SCAN", "program": "The DFT code, phono3py 4.13 and FourPhonon 1.3, with our own scripts for the force constants", "known_error": "In our tests near 300 K, some in PBEsol, crystals that were too anharmonic for this method or had imaginary modes came out at 0.3 to 4 times the measured value."}, "notes": ["An element's sites are numbered in the order in which the structure lists them.", "Wavevectors q are in the reciprocal axes of the conventional cell.", "The remaining notes are on the crystal's structure and ground state.", "The gap in r²SCAN is typically 20 to 30% too narrow, by our tests."], "caution": "Some of these results are doubtful; see the notes after them.", "structure": {"cell": {"a": 4.484, "c": 14.853}, "sites": [["Na", "4c", 0, 0.5, 0], ["Na", "4e", 0, 0, 0.1521], ["O", "2a", 0, 0, 0], ["Br", "4e", 0, 0, 0.3495]], "relaxed_in": "r²SCAN", "starting_structure": "a measured one from the Crystallography Open Database"}, "values": {"conductivity_W_per_m_K": null}, "ground_state": {"method": "r²SCAN", "program": "dft", "energy_above_hull_meV_per_atom": 1, "magnetic_order": "none"}, "notes_on_the_results": {"notes": ["The conductivity isn't settled, since at 300 K the calculated widths of its phonons are on average 9.0% of their frequencies, and we trust this perturbation theory only up to 8%. Without four-phonon scattering, whose calculated rates are unsure once they are so high, the mean width would be 4.2%. The fitted force constants give no imaginary phonon.", "The solution itself came to 1.32 W/(m K), as a mean over directions. That and the figures below may be far off, and count as no values. In our tests, crystals that were too anharmonic mostly came out at 0.4 to 0.9 times their measured conductivities, but CuI at 4 times. The force constants were fitted to the forces in 98 randomly displaced supercells, with Born charges found by perturbation theory with r²SCAN.", "By direction, the solution came to 1.55 W/(m K) in the plane of a and b, and 0.87 along c.", "The heat capacity is 1.81 MJ/(m³ K). In displacements as large as classical thermal motion's, the cubic forces are 25% of the harmonic ones. The strongest bonds set that figure, which says little of a loosely held atom. Over all the modes, most of which carry little heat, the phonons' widths are on average 9.0% of their frequencies, and would be 4.2% without four-phonon scattering. Four-phonon collisions make 27% of the scattering of those that carry the heat.", "Half of the heat is carried by phonons below 68 cm⁻¹, and nine tenths below 283, in a spectrum that reaches 447 and whose widest gap runs from 333 to 365. Half is carried by free paths of over 3.1 nm, in modes that hold 3.8% of the heat capacity. Half is carried by phonons that are faster than 2.1 km/s, and half by those that live longer than 1.4 ps. These medians follow whichever modes still carry the heat, so more scattering can raise them.", "By frequency, in steps of 50 cm⁻¹ from zero, the shares of the heat are 42, 14, 6, 7, 14, 9, 2 and 3%, with 2% above 400. By branch, counted from the lowest at each wavevector, the first 6 carry 18, 15, 16, 1, 2 and 1%, and the other 15 together 47%.", "These are the 8 modes with the largest shares of the heat on this mesh of 1,690 wavevectors, each with its number of equivalent wavevectors, its frequency, speed and lifetime, and their joint share: branch 3 at q = (1/13, 0, 1/5), ×8, 29 cm⁻¹, 3.8 km/s, 13 ps, 3.5%; branch 1 at q = (1/13, 0, 0), ×4, 12 cm⁻¹, 2.1 km/s, 43 ps, 2.3%; branch 3 at q = (1/13, 0, 0), ×4, 25 cm⁻¹, 4.1 km/s, 11 ps, 2.3%; branch 2 at q = (0, 0, 1/5), ×2, 9 cm⁻¹, 2.0 km/s, 80 ps, 1.4%; branch 1 at q = (0, 0, 1/5), ×2, 9 cm⁻¹, 2.0 km/s, 80 ps, 1.4%; branch 3 at q = (0, 0, 1/5), ×2, 19 cm⁻¹, 4.3 km/s, 17 ps, 1.3%; branch 3 at q = (1/13, 0, 2/5), ×8, 42 cm⁻¹, 3.6 km/s, 6.6 ps, 1.3%; branch 2 at q = (1/13, 0, 1/5), ×8, 19 cm⁻¹, 2.6 km/s, 9.8 ps, 1.2%. The modes nearest Γ also stand for the longer waves that the mesh misses, so their shares, and those of the lowest frequencies, depend on the mesh. The four-phonon rates are sampled at random, so the lifetime and share of a mode that is scattered mostly that way can be far off.", "It would be 49% higher without four-phonon scattering, the same with one isotope of each element, and 3% lower by relaxation times, which treat every collision as resisting the flow. Tunnelling between modes gives 16% of it, or 0.21 W/(m K), which is left out of the shares of the heat above. Our own correction for the longest sound waves, which phono3py's mesh samples poorly, gives 6% of the conductivity. In grains of 100 nm, whose walls scatter every phonon, it is 1.19 W/(m K), or 90% as much. That includes 0.21 W/(m K) of tunnelling, which was calculated again with the walls' scattering added to the modes' widths. Of the heat in those grains, tunnelling aside, half is carried below 97 cm⁻¹ and nine tenths below 295, and the lowest three branches carry 43%. With tunnelling, the conductivity within such a grain is 1.43 W/(m K) along a, 1.43 along b and 0.71 along c. Tunnelling isn't calculated again for the mean values without four-phonon scattering and with one isotope of each element, but is held at 0.21 W/(m K).", "By the fitted force constants, the lowest optical mode at Γ is 68 cm⁻¹, moving the atoms mostly perpendicular to c, with 98% of its kinetic energy on Br; and the lowest mode of the waves that double the cell, at the zone-boundary point q = (0, 0, 1), is 35 cm⁻¹, moving the atoms mostly perpendicular to c, with 56% of its kinetic energy on Br and 37% on Na (22% on Na1 and 15% on Na2). Under 40 cm⁻¹ the fit can be off by tens of cm⁻¹, and can hide a weak instability. A mode can be low because its atoms are heavy, so these shares needn't show which atom is held most loosely.", "At 300 K its phonons are strongly damped. Heat then also shifts their frequencies, which is left out, and can change the value by a third or more.", "A separate calculation of its harmonic spectrum, by frozen waves, found no imaginary mode at its own wavevectors."]}, "run_times": {"this_property": ["Drawing of randomly displaced supercells: 1 s on 4 vCPUs (AMD EPYC).", "r²SCAN single point, 100 runs: from 7 s (21 atoms, 2×2×2 k-mesh) to 21 s (35 atoms, 2×2×2 k-mesh) on 4 vCPUs, summing to 22 min.", "r²SCAN single point, 2 runs (35 atoms, 12 k-points): 8 s each on 16 vCPUs (AMD EPYC).", "r²SCAN DFPT permittivity and Born charges with their ground state (7 atoms, 100 k-points, further k-points of its own for the field's response): 23 s on 4 vCPUs (AMD EPYC).", "phono3py and FourPhonon, phonon Boltzmann transport with three-phonon scattering and randomly sampled four-phonon processes, after a fit of force constants to given forces (7 atoms, 1,690 three-phonon q-points): 3.8 min on 16 vCPUs (Intel Xeon).", "Together these used 2.6 vCPU-hours."]}}